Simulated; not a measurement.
{"formula": "CsNp2F8", "space_group": "C2/m", "property": "relaxed structure and formation energy", "method": {"name": "r²SCAN+U (U = 1 eV on Np)", "program": "dft", "known_error": "On 18 oxides and halides of Np and Pu in our tests, each left out of the fit of its elements' energies, it missed measured formation enthalpies by 0.04 eV per atom on average, but, partly against estimated enthalpies, it put some halides 0.05 to 0.27 too low."}, "notes": ["A learned potential took the relaxation's first steps, and DFT finished it. No distortion of lower symmetry was looked for, except any that an order of spins or orbitals brings, so the crystal may be unstable against one.", "The values with spin–orbit coupling rest on a further run, with no atom moved and the spins started along c. All the others leave it out.", "The hull is built from a list of measured and predicted phases of these elements, in the same method. Most of those were relaxed by a learned potential and then loosely by DFT, which in a few left the potential's cell as it was.", "The energies of the metals with a U, and of O₂, F₂ and Cl₂, each have a shift that is fitted to measured formation enthalpies.", "In our tests on halides, partly against estimated enthalpies, the method favoured trivalent Np too much, by up to 0.25 eV per atom, which bears on the energy above the hull.", "The states at the Fermi level are averaged over about 0.1 eV.", "A label such as F1 counts that element's sites, in the structure's order.", "The formation energy is relative to bcc Cs, Np's fitted energy and F₂'s fitted energy.", "Our list of phases has no other structure of this formula, so none was compared.", "The moments on neptunium are the spins alone, without the orbital moment, which opposes the spin and is usually as large or larger. The real moments on neptunium, and their order, may be quite different, or they may vanish.", "Neptunium has no stable isotope, so this crystal is radioactive.", "The formation energy isn't corrected for spin–orbit coupling.", "r²SCAN+U can choose the wrong magnetic order, or give one to a crystal that really has none."], "caution": "Some of these results are doubtful; see the notes after them.", "structure": {"cell": {"a": 7.266, "b": 11.243, "c": 4.523, "beta": 98.07}, "sites": [["Cs", "2a", 0, 0, 0], ["Np", "4h", 0, 0.3242, 0.5], ["F", "4g", 0, 0.2751, 0], ["F", "4i", 0.4064, 0, 0.2458], ["F", "8j", 0.1894, 0.1508, 0.5647]], "relaxed_in": "r²SCAN+U (U = 1 eV on Np)", "before_relaxation": {"source": "a calculated one from the Alexandria database", "space_group": "C2/m", "cell": {"a": 7.257, "b": 11.43, "c": 4.554, "beta": 96.81}, "sites": [["Cs", "2a", 0, 0, 0], ["Np", "4h", 0, 0.3264, 0.5], ["F", "4g", 0, 0.2826, 0], ["F", "4i", 0.4076, 0, 0.2512], ["F", "8j", 0.1883, 0.1518, 0.5579]]}}, "values": {"formation_energy_eV_per_atom": -3.904, "energy_above_hull_meV_per_atom": 12, "band_gap_eV": 0.0, "states_at_fermi_level_per_eV_per_atom": 0.77, "unenhanced_sommerfeld_coefficient_mJ_per_K2_per_mol_of_atoms": 1.81, "density_g_per_cm3": 6.89, "volume_Å3_per_atom": 16.63, "magnetic_order": "ferromagnetic", "kind_of_order_is_decided_in_this_method": false, "net_moment_μB_per_formula_unit": 7.0, "band_gap_with_spin_orbit_eV": 0.0, "states_at_fermi_level_with_spin_orbit_per_eV_per_atom": 0.83, "dimensions_of_bonding": 3, "is_polar": false, "nearest_neighbours_Å": {"Np–F": 2.33, "Cs–F": 3.01}, "neighbours": {"Cs": "12 F at 3.01 to 3.21 Å [distorted CsF₁₂ cuboctahedron]", "Np": "8 F (4 at 2.33, 2 at 2.34 and 2 at 2.38 Å)", "F1": "2 Np at 2.33 Å (153° apart) and 1 Cs at 3.09 Å", "F2": "2 Np at 2.34 Å (115° apart) and 1 Cs at 3.01 Å", "F3": "2 Np at 2.33 and 2.38 Å (116° apart) and 2 Cs at 3.07 and 3.21 Å"}, "shortest_distances_of_other_pairs_Å": {"Np–Np": 3.95}, "lowest_mixture_of_other_formulas": [{"formula": "CsNpF5", "space_group": "C2/c", "share_of_atoms": 0.636, "formation_energy_eV_per_atom": -3.748, "structure_is_by_analogy": true}, {"formula": "NpF3", "space_group": "P6_3cm", "share_of_atoms": 0.364, "formation_energy_eV_per_atom": -4.209, "structure_is_by_analogy": true}], "energy_above_that_mixture_meV_per_atom": 12}, "notes_on_the_results": {"notes": ["Through its 8 F, Np shares edges with 3 Np, and corners with 2 Np. That count leaves out Cs.", "The relaxed crystal is itself among the listed phases, one from Alexandria.", "The magnetic order is undecided, since the lowest states are too close to rank with confidence.", "An order of the f orbitals strains the crystal by up to 0.2% and shifts atoms by up to 0.02 Å, which is averaged out in the structure that is given.", "Occupations of the f shells' natural orbitals, out of 1 for each spin, with U = 1 eV on Np: Np, majority 1.00 × 2, 0.99, 0.53, 0.06, 0.04, 0.03 and minority 0.06, 0.03 × 3, 0.02 × 3. These 5f orbitals are found without spin–orbit coupling, which would mix them, so the real states are combinations of them.", "The electrons with a U may settle in several states, and this is the lowest that a search found in this cell. The orbitals with a U have less symmetry than the starting structure, and the atoms were free to follow.", "Its Fermi level lies about 0.1 eV above a gap of about 0.9 eV, with 1 electron between them for every 11 atoms, and about 0.1 eV below a gap of about 1.5 eV, with 1 hole between them for every 11 atoms.", "The crystal comes out as a metal with its U, which suits insulators: a U favours moments, and an order of charges or orbitals that would open a gap can be missed."]}, "run_times": {"relaxation_and_ground_state": ["The learned potential PET-OMat, first guess at the structure, which DFT may not use (11 atoms): 9 s on 4 vCPUs (Intel Xeon).", "r²SCAN+U single point, 6 runs (11 atoms, spin-polarised): from 51 s (36 k-points, light settings) to 2.8 min (60 k-points) on 4 vCPUs (Intel Xeon), summing to 9.6 min.", "r²SCAN+U single point, 22 runs (spin-polarised): from 26 s (11 atoms, 160 k-points, light settings) to 8.6 min (22 atoms, 80 k-points, light settings) on 16 vCPUs, summing to 46 min.", "r²SCAN+U search for the lowest filling of the orbitals, 3 runs (11 atoms, spin-polarised, light settings): from 41 s (18 k-points) to 4.8 min (16 k-points) on 4 vCPUs (Intel Xeon), summing to 7.6 min.", "r²SCAN+U relaxation, 4 runs (11 atoms, spin-polarised): from 89 s (200 k-points, 3 steps) to 9.4 min (224 k-points, 8 steps) on 16 vCPUs, summing to 23 min.", "r²SCAN+U single point with band energies, 3 runs (11 atoms, 528 k-points, spin-polarised): from 76 s (bands at 44 k-points) to 4.7 min (bands at 317 k-points) on 16 vCPUs, summing to 9.0 min.", "r²SCAN+U single point with density of states (11 atoms, 120 k-points, 960-point k-mesh for the density of states, spin-polarised): 68 s on 16 vCPUs (Intel Xeon).", "r²SCAN+U+SOC single point with density of states (11 atoms, 120 k-points, 960-point k-mesh for the density of states): 4.9 min on 16 vCPUs (AMD EPYC).", "Together these used 23 vCPU-hours."]}}